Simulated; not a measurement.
{"formula": "Sc8FeBi2", "space_group": "Immm", "property": "a calculation that gave no result", "of": {"calculation": "the spins' linear response", "settings": {"transition": "Néel", "functional": "r2SCAN"}}, "method": {"name": "the spins' linear response, for the crystal as relaxed in r²SCAN", "program": "dft"}, "notes": ["The remaining notes are on the crystal's structure and ground state.", "r²SCAN puts the magnetic metals Cr, Fe and Co too low in energy beside many of their compounds, so one that has been made can seem unstable, most of all where that element is among its competing phases."], "caution": "The crystal's structure or ground state is in some doubt; see the notes after the results.", "structure": {"cell": {"a": 5.131, "b": 6.548, "c": 14.68}, "sites": [["Sc", "4g", 0, 0.2401, 0], ["Sc", "4i", 0, 0, 0.1857], ["Sc", "8l", 0, 0.237, 0.3831], ["Fe", "2b", 0, 0.5, 0.5], ["Bi", "4j", 0.5, 0, 0.3126]], "relaxed_in": "r²SCAN", "starting_structure": "a calculated one from the Alexandria database"}, "ground_state": {"method": "r²SCAN", "program": "dft", "energy_above_hull_meV_per_atom": 144, "magnetic_order": "antiferromagnetic", "kind_of_order_is_decided_in_this_method": false}, "notes_on_the_results": {"notes": ["The calculation in r²SCAN gave no ordering temperature. The response couldn't be completed, as happens where a moment dies on the finer mesh or the state is unstable, so there are no values.", "The remaining notes are on the crystal's structure and ground state.", "The magnetic order is undecided, since the lowest states are too close to rank with confidence. DFT often gives a metal weak moments that the real one lacks, so this one's may not be real."]}, "run_times": {"this_calculation": ["r²SCAN single point (22 atoms, 36 k-points, spin-polarised, light settings): 15 s on 16 vCPUs (AMD EPYC).", "r²SCAN single point with exchange couplings, stopped by an error (22 atoms, 240 k-points, spin-polarised): 62 min on 32 vCPUs (Intel Xeon).", "Together these used 33 vCPU-hours."]}}